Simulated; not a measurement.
{"formula": "BaBi2F8", "space_group": "C2/m", "property": "Bader charges", "method": {"name": "r²SCAN, with Bader's analysis of the density", "program": "our DFT code", "known_error": "In our tests on over 100 crystals, our DFT code's and VASP's mean charges of an element differed by 0.01 e in the median, and by about 0.3 e at most, in perchlorates, where our DFT code's match a calculation with all the electrons."}, "notes": ["A Bader charge is not an oxidation state: in a salt it's usually smaller, and in an alloy it also counts how the atoms share the space.", "Our own script averages the atoms' charges, and gives any maximum of the density on a bond between two like atoms of a non-metal or metalloid to those atoms.", "The values leave out spin–orbit coupling.", "The remaining notes are on the crystal's structure and ground state.", "Without spin–orbit coupling, the gap in r²SCAN of a compound of Pb, Bi or Po can be far wider than the real one, as it is in PbTe and Bi₂Te₃.", "With spin–orbit coupling a gap in r²SCAN is usually too narrow, so it needn't be nearer the real one than the gap without."], "structure": {"cell": {"a": 7.189, "b": 10.806, "c": 4.374, "beta": 100.86}, "sites": [["Ba", "2a", 0, 0, 0], ["Bi", "4h", 0, 0.3235, 0.5], ["F", "4g", 0, 0.2511, 0], ["F", "4i", 0.3826, 0, 0.2082], ["F", "8j", 0.1857, 0.1365, 0.5649]], "relaxed_in": "r²SCAN", "starting_structure": "a calculated one, made by putting other elements into a structure from the Materials Project or the Crystallography Open Database and relaxing it with the learned potential PET-OMat"}, "values": {"mean_charges_e": {"Ba": 1.76, "Bi": 2.28, "F": -0.79}, "mean_basin_volumes_Å3": {"Ba": 23.4, "Bi": 15.9, "F": 14.0}}, "ground_state": {"method": "r²SCAN", "program": "our DFT code", "energy_above_hull_meV_per_atom": 4, "magnetic_order": "none"}, "run_times": {"this_property": ["Our DFT code, r²SCAN single point with Bader charges (11 atoms, 288 k-points): 27 s on 4 vCPUs (AMD EPYC)."]}}